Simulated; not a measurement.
{"formula": "Ce8VS17", "space_group": "C2/m", "property": "magnetic ground state among collinear orders", "method": {"name": "r²SCAN", "program": "dft", "known_error": "On compounds of Ce, Yb and the actinides in our tests, it told rightly whether a magnet has a net moment or is an antiferromagnet in 29 of 41, and gave moments to 30 of 43 that have no magnetic order. Its competing phases and elements may have used any of our builds. Put on one zero, their energies agreed within 0.13 meV per atom in nine of ten, but about one magnetic run in fifty ended in another state."}, "notes": ["The moments are spins alone, and a site's is that within a sphere whose radius is about 0.4 of its atom's shortest bond.", "A label such as Ce1 counts that element's sites, in the structure's order.", "r²SCAN leaves the 4f electron of trivalent Ce at the Fermi level, which can make an insulator a metal. A partly filled 4f shell has several states in r²SCAN, and a calculation can end in one that is up to 0.1 eV per atom above the lowest.", "Beside the open 4f shell of trivalent Ce, Eu or Yb, the gap in r²SCAN usually opens at the 4f levels, and was 4 to 8 times too narrow in our tests on five oxides.", "The moment on Ce is the spin alone, without the orbital moment, which opposes the spin and is usually larger."], "caution": "Some of these results are doubtful; see the notes after them.", "structure": {"cell": {"a": 13.395, "b": 8.511, "c": 10.506, "beta": 100.68}, "sites": [["Ce", "4i", 0.2062, 0, 0.4561], ["Ce", "4i", 0.3158, 0, 0.9772], ["Ce", "8j", 0.0573, 0.2444, 0.7058], ["V", "2a", 0, 0, 0], ["S", "2c", 0, 0, 0.5], ["S", "4i", 0.0602, 0, 0.2239], ["S", "4i", 0.2077, 0, 0.7218], ["S", "4i", 0.3029, 0, 0.2427], ["S", "4i", 0.4784, 0, 0.8326], ["S", "8j", 0.1272, 0.3032, 0.4676], ["S", "8j", 0.1306, 0.1902, 0.973]], "relaxed_in": "r²SCAN", "starting_structure": "a guess, made by putting other elements into another crystal's structure, and relaxing or resizing it with learned potentials"}, "values": {"magnetic_order": "ferromagnetic", "kind_of_order_is_decided_in_this_method": false, "net_moment_μB_per_formula_unit": 3.0, "magnetisation_T": 0.059, "site_moments_μB": {"Ce1": 0.06, "Ce2": 0.23, "Ce3": 0.32, "V": 1.52, "S1": -0.05, "S2": -0.06, "S3": -0.03, "S4": -0.05, "S5": -0.05, "S7": -0.05}, "list_of_orders": [{"order": "parallel spins", "energy_meV_per_magnetic_atom": 0}, {"order": "spins opposed in all of the Ce3–Ce3 pairs at 4.31 Å, none at 4.35 Å and none at 6.70 Å", "energy_meV_per_magnetic_atom": 0.1}, {"order": "spins opposed in all of the Ce3–Ce3 pairs at 4.31 Å, none at 4.35 Å and all at 6.70 Å", "energy_meV_per_magnetic_atom": 14.0}, {"order": "spins opposed in none of the Ce3–Ce3 pairs at 4.31 Å, none at 4.35 Å and all at 6.70 Å", "energy_meV_per_magnetic_atom": 14.8}]}, "ground_state": {"method": "r²SCAN", "program": "dft", "energy_above_hull_meV_per_atom": 20}, "notes_on_the_results": {"notes": ["By their coarse meshes of k-points, the list's energies can be several meV off.", "The magnetic order is undecided, since the lowest states are too close to rank with confidence. One of them has opposed spins and no net moment, and the values are for another.", "This is the lowest state found from 17 collinear starts. The list's distances and energies, per V, are from rougher runs with fewer k-points, on the structure relaxed from parallel spins. With the full k-points, and relaxed only where that promised a gain, the best other state lies 0.1 meV per V higher. The list leaves out further states, from +17.0 up."]}}